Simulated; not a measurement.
{"formula": "HgZnS2", "space_group": "Cm", "property": "point defect", "of": {"defect": "S on Hg's site", "site": ["Hg", "2a", 0, 0, 0]}, "method": {"name": "HSE06 supercell at one k-point, with the atoms held where r²SCAN left them after a search in PBEsol, and corrected for its size", "program": "VASP 6.6.1, with our DFT code for the band gap and the permittivities, and pydefect 0.10.1 for the correction"}, "notes": ["VASP then ran HSE06 on three of the defect's structures and on the perfect cell, with the atoms held. Those are the states that were stable in r²SCAN or might become so, and the hybrid hasn't tested any other charge. The valence-band top is the perfect cell's highest level, moved by r²SCAN's step from its k-point to the true top, and the gap of 1.5 eV is HSE06's by our DFT code. These values leave out spin–orbit coupling, which hardly changes the ground state's gap.", "Only the nearest neighbours are listed, so longer bonds may be left out."], "caution": "Some of these results are doubtful; see the notes after them.", "structure": {"cell": {"a": 13.21, "b": 3.96, "c": 6.98, "beta": 99.4}, "sites": [["Hg", "2a", 0, 0, 0], ["Hg", "2a", 0.2428, 0, 0.7271], ["Zn", "2a", 0.4916, 0, 0.4785], ["Zn", "2a", 0.7483, 0, 0.2392], ["S", "2a", 0.1968, 0, 0.0686], ["S", "2a", 0.4386, 0, 0.7799], ["S", "2a", 0.6703, 0, 0.5165], ["S", "2a", 0.9279, 0, 0.317]], "relaxed_in": "r²SCAN", "starting_structure": "a calculated one from the Alexandria database"}, "values": {"host_band_gap_eV": 1.52, "stable_charges": [1, 0], "further_charges_may_be_stable": true, "transition_levels": [{"charges": "+1/0", "above_valence_band_eV": 0.62, "below_conduction_band_eV": 0.9}]}, "ground_state": {"method": "r²SCAN", "program": "our DFT code", "energy_above_hull_meV_per_atom": 29, "magnetic_order": "none"}, "notes_on_the_results": {"notes": ["Charges from +4 to 0 were calculated, in a supercell of 48 atoms whose images lie 10.6 Å apart. There, at one mean-value k-point, away from Γ, VASP relaxed 19 defect structures with PBEsol, and then, with r²SCAN, the best at each charge that the defect held. A relaxation stops, often at its first step in the second functional, once it is predicted to gain under 4 meV more in the first or 8 meV in the second, and that gain is counted. One that runs out of steps may have up to 50 meV left. The size correction (after Kumagai and Oba) uses a static permittivity of 12.5 to 16.0 by axis. Of two sites it is on the one that is lowest at a charge of +4, by 0.15 eV in PBEsol. Its other charges were started only there, and on another site its levels may differ.", "As the Fermi level rises through the gap, the defect's charge goes from +1 to 0. (+1/0) lies 0.62 eV above the valence-band top and 0.90 eV below the conduction-band bottom. No negative state was found to be stable in the gap.", "Counting from the valence-band top, the study from r²SCAN's energies, in the same gap, has (+2/+1) at 0.09 eV; (+1/0) at 0.71 eV.", "At a charge of +1, with one unpaired electron and 40% of the atoms' spin on one S, it has 2 S at 2.05 Å, where Hg had 4 S at 2.56 Å (of which 2 S are now 3.00 to 3.08 Å away), and lies 0.7 Å off the site. At a charge of 0, it has 2 S at 2.11 Å, where Hg had 4 S at 2.56 Å (of which 2 S are now 3.00 to 3.35 Å away), and lies 0.8 Å off the site.", "No run was made at a negative charge, since the search stops where PBEsol shows no level of the defect's own for more electrons, so such a state isn't ruled out.", "The remaining notes are on the crystal's structure and ground state.", "Without spin–orbit coupling, a narrow gap in r²SCAN of a compound of Sb, Te, Hg or Tl can be too wide as well as too narrow."], "on_the_method": {"known_error": "This sort of defect wasn't checked systematically, but donors' levels deeper than 0.1 eV were 0.3 eV from measured ones on average, and anion vacancies' 0.5 eV."}}, "run_times": {"this_property": ["Our DFT code, r²SCAN single point (8 atoms, 60 k-points): 12 s on 4 vCPUs (Intel Xeon).", "Our DFT code, HSE06 single point (8 atoms, 80 k-points): 56 s on 16 vCPUs (Intel Xeon).", "Our DFT code, r²SCAN single point with band energies (8 atoms, 135 k-points, bands at 4 k-points): 21 s on 4 vCPUs (Intel Xeon).", "Our DFT code, r²SCAN DFPT Γ-point phonons, permittivity and Born charges with their ground state (8 atoms, 128 k-points, further k-points of its own for the field's response): 67 s on 16 vCPUs (AMD EPYC).", "pydefect, finite-size charge corrections, 18 runs: 2 to 4 s each on 4 vCPUs, summing to 43 s.", "Its runs, timed or not, include those on the perfect crystal, and the semilocal search for the defect's structures."]}}